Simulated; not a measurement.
{"formula": "SnBSe3", "space_group": "P1", "property": "electric field gradients and quadrupole couplings", "method": {"name": "r²SCAN+rVV10", "program": "dft", "known_error": "In our tests on 74 crystals, 83 quadrupole couplings of various elements lay typically 10% from the measured ones, and within 25% four times in five, though small ones can be far off."}, "notes": ["The gradients are for atoms at rest. Vzz is the tensor's principal value of largest size. A coupling is the size of eQVzz/h, for the isotope's tabulated quadrupole moment Q (Stone, IAEA, INDC(NDS)-0833, 2021). A site's number counts its element's sites in the structure's order.", "Spin–orbit coupling is left out, which can move the gradients at and beside Sn. In our tests it moved some heavy elements' by next to nothing, and Bi's in Bi₂Se₃ by over half."], "caution": "Some of these results are doubtful; see the notes after them.", "structure": {"cell": {"a": 6.45, "b": 6.725, "c": 6.816, "alpha": 97.11, "beta": 115.79, "gamma": 105.38}, "sites": [["Sn", "1a", 0, 0, 0], ["Sn", "1a", 0.4693, 0.5742, 0.3275], ["B", "1a", 0.3356, 0.3229, 0.8059], ["B", "1a", 0.8563, 0.3913, 0.7719], ["Se", "1a", 0.0042, 0.6631, 0.6865], ["Se", "1a", 0.4182, 0.654, 0.8976], ["Se", "1a", 0.4679, 0.2164, 0.0933], ["Se", "1a", 0.4722, 0.2446, 0.5972], ["Se", "1a", 0.9563, 0.1648, 0.6336], ["Se", "1a", 0.9803, 0.4548, 0.1128]], "relaxed_in": "r²SCAN+rVV10", "starting_structure": "a calculated one from the Alexandria database"}, "values": {"sites": {"Sn1": {"Vzz_1e21_V_per_m2": -16.7, "asymmetry": 0.25}, "Sn2": {"Vzz_1e21_V_per_m2": -16.6, "asymmetry": 0.66}, "B1": {"Vzz_1e21_V_per_m2": 0.21, "asymmetry": 0.31, "Vzz_axis": "at 75° to its shortest bond (to Se)", "isotope": "11B", "quadrupole_coupling_size_MHz": 0.207, "highest_NQR_line_MHz": 0.105}, "B2": {"Vzz_1e21_V_per_m2": -0.26, "asymmetry": 0.93, "Vzz_axis": "towards a neighbouring Se", "isotope": "11B", "quadrupole_coupling_size_MHz": 0.26, "highest_NQR_line_MHz": 0.147}, "Se1": {"Vzz_1e21_V_per_m2": 44.8, "asymmetry": 0.6}, "Se2": {"Vzz_1e21_V_per_m2": 38.2, "asymmetry": 0.67}, "Se3": {"Vzz_1e21_V_per_m2": 12.3, "asymmetry": 0.43}, "Se4": {"Vzz_1e21_V_per_m2": -24.4, "asymmetry": 0.97}, "Se5": {"Vzz_1e21_V_per_m2": 17.6, "asymmetry": 0.82}, "Se6": {"Vzz_1e21_V_per_m2": 19.6, "asymmetry": 0.72}}}, "ground_state": {"method": "r²SCAN+rVV10", "program": "dft", "energy_above_hull_meV_per_atom": 121, "magnetic_order": "none"}, "notes_on_the_results": {"notes": ["By Löwdin's projections, B1's p orbital along the axis of Vzz holds 0.77 electrons, and the two across it 0.79 each on average; B2's p orbital along the axis of Vzz holds 0.80 electrons, and the two across it 0.78 each on average. These counts move charge from anions to cations, so they compare only between sites with like neighbours, and to about 0.03 electron. In our tests an imbalance of under 0.2 electron followed the gradient poorly.", "Where the asymmetry is near 1, Vzz's sign and axis say little.", "The remaining notes are on the crystal's structure and ground state.", "At its size, the gap in r²SCAN+rVV10 is typically 20 to 40% too narrow, by our tests, and can be under half the real one."]}, "run_times": {"this_property": ["r²SCAN+rVV10 single point with electric field gradients (10 atoms, 180 k-points): 22 s on 16 vCPUs (AMD EPYC).", "r²SCAN+rVV10 single point (10 atoms, 180 k-points): 29 s on 16 vCPUs (AMD EPYC).", "Together these used 14 vCPU-minutes."]}}